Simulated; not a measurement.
{"title": "A matched pair for the selective deposition of Ru: Ru(tmm)(CO)₃, with Hacac as the inhibitor, on oxidised Mo and on SiO₂", "precursor": "Ru(tmm)(CO)₃ [tricarbonyl(trimethylenemethane)ruthenium]", "inhibitor": "Hacac [acetylacetone (enol)]", "co-reactant": "H₂ [hydrogen]", "series": ["Selective deposition: Ru(tmm)(CO)₃ [tricarbonyl(trimethylenemethane)ruthenium], after Hacac [acetylacetone (enol)], on two surfaces. The first is each member in turn, and the second is amorphous SiO₂ with 4.1 OH per nm²", "Selective deposition: Ru(tmm)(CO)₃ [tricarbonyl(trimethylenemethane)ruthenium], after each inhibitor, on two surfaces. The first is amorphous MoO₃ with 4.1 OH per nm² (a model of molybdenum's native oxide), and the second is amorphous SiO₂ with 4.1 OH per nm²"], "method": "Plane-wave PAW DFT, on periodic slabs. Learned potentials quenched any glass and proposed the poses and paths, and r²SCAN+rVV10 refined the lowest, so it gives the structures, bond lengths and charges. The other functionals' energies are single points on those structures, with hybrids only where the slab has a gap. A lower pose or path may exist, and only a few sorts of first reaction were searched. On a layer those were up to three sorts at what is left of the surface, and one attack on the inhibitor.", "known_errors": "Such calculations failed our test of whether they predict a measured selectivity. A kinetic rule, which we fixed beforehand, turned their energies into a call of growth on one surface, on the other, or with no selectivity. It was right for 22 of 50 published cases (44%), where always saying “no selectivity” is right for 25. Of the 25 selective cases it got 6 and had 3 backwards, and it called 9 of the other 25 selective. Where all the functionals agreed it was right for 19 of 38. On 24 further cases it got 11, as does that same guess. This tests the slabs, the energies and that rule together, and says nothing of any one energy's accuracy. The simpler comparisons of rates that are given here weren't tested themselves, and neither they nor the methods' agreement should be read as a forecast of whether or where a film grows. Each surface is one small, ideal patch, which is taken to stay as it is. A rate is that of the most reactive site that was found, however scarce, so a face with few such sites can seem as reactive as one with many. Steps, grain boundaries, dirt, later reactions, the precursor's decomposition in the gas and the growth of nuclei are left out, so a ratio of first steps' rates isn't a film's selectivity. This method's transition states missed our check against measurements: r²SCAN+rVV10 put 18 of 19, mostly of small molecules on silicon and metals, lower against the gas than experiments do, and was off by 0.38 eV on average (76% of their mean size, or 3.7 decades in a rate at 250 °C), and rev-vdW-DF2 by 0.30 eV (59%). A second check judged r²SCAN+rVV10's mean errors by pass marks that we fixed beforehand. Its measurements are mostly of small molecules, and its desorptions mostly of weakly bound ones, near 200 K. The 55 free-energy barriers to desorption from metals were 22% off, mostly too high, which passes, but is no better than guessing one value for all (rev-vdW-DF2 was 30% off, mostly too low, and misses). Without Au and Ag r²SCAN+rVV10's error is 32%, which would miss. The 31 on bare oxides and graphite were 18% off, which passes (rev-vdW-DF2 was 29% off, and misses). The 20 prefactors of desorption were 1.5 decades off, mostly too high, which only just passes, but is no better than guessing one value for all. The 16 free-energy barriers to a first reaction on metals were 26% off, mostly too low, which misses (rev-vdW-DF2 was 26% off, mostly too low, and misses). The 14 free-energy barriers to a layer's decomposition on metals were 51% off, mostly too high, which misses, and is no better than guessing one value for all (rev-vdW-DF2 was 50% off, and misses). The worst was four times too high, in a perfect layer that left its fragments no free site, and 3 more layers gave no value. The 10 chances that a precursor reacts at a collision were 4.2 decades off, too high in 8, which misses, and is no better than guessing one value for all (rev-vdW-DF2 was 4.0 decades off, too high in 8, and misses). About half of those references are our estimates from the dose that saturates a face, whereas the calculation is for its best site. The 12 chances that H₂ or CH₄ reacts at a collision with a metal were 1.6 decades off, too high in 12, which passes (rev-vdW-DF2 was 1.0 decades off, too high in 10, and passes). The 43 full layers' densities were 27% off, which misses. On metals the outcome was right for 42 of 43 molecules that react on heating, and 18 of 27 that leave whole, which misses. Another 5 of its slowest cases hadn't ended. No rate was checked for a precursor of Mo, Ru or Hf, on a native oxide, or for any precursor on a layer. The SiO₂ slab isn't in its lowest form. The values here count from the slab as it was prepared, unless they say otherwise.", "definitions": "Energies are electronic ones, in eV, with no zero-point term. A binding energy, a top and a reaction energy count from the surface and the molecule apart, and are negative where they lie lower. A reaction's top is its highest saddle, or what stands in for one, and its products may lie higher still. Its barrier is that top above the whole molecule's bound state, as it's given. No barrier was searched between that state and the gas or a path's start, so the desorption barrier is taken as the binding's size. A reaction's values are those of the site where its path was followed, and its product may lie lower at another. A table of the fastest reaction's rates takes each method's own fastest at each temperature. But on a layer each reaction's way in from the gas was followed too, and gives the top where it's the harder step. A layer's loss counts from the intact layer, with any co-reactant apart. It's that of one of the better-held molecules, so a weaker one may go sooner, and the last ones later. A method that has no value for it is given r²SCAN+rVV10's in the fates. Those and the uptakes are a freshly dosed layer's, before any co-reactant. A star marks what is bound to the surface, and ·H a molecule or ligand that has taken up a hydrogen.", "rates": {"about": "Rates are by transition-state theory, from each named method's energies on r²SCAN+rVV10's structures, with a value for each temperature. The spread is the range of the methods' logarithms. rev-vdW-DF2 and optB88-vdW are close kin, so their agreement shows little. Gases are ideal, with their translation, rigid rotation, symmetry number and spin. Calculated vibrations are r²SCAN+rVV10's harmonic ones, of the whole molecule and of the surface's light atoms that it engages. A small imaginary one counts as real, and any under 50 cm⁻¹ is raised to that. Estimated vibrations come from a rule of ours, which turns a gas's rigid motions into soft vibrations and is fitted to calculated ones, so their prefactors are only typical ones. On 919 calculated states, most of them outside that fit, it misses the free energy's thermal part by 12% on average (about 13-fold in a rate at 280 °C), and by far more with bulky ligands, so it's shifted to match a like calculated state where there is one. For a bulky precursor that is bonded or reacting on an insulator's layer, that shift instead comes from fits of ours to how tightly its structure is held, made on about 4,000 calculated states. With each face left out in turn, they miss those states' thermal part by 5% on average (about threefold in a rate at 250 °C). They're less sure in the most crowded states, and at a top that is no saddle. Every site is taken to cover 0.2 nm², to match the calculated one, to ignore its neighbours and to trap each molecule that strikes it while it's empty. Desorption follows from that by detailed balance. “At once” marks a constant over kT/h, about 10¹³ s⁻¹, where this theory fails and no spread is given. A reaction's rate is how fast an unreacted site is converted for good, if that were its only reaction. A product can fall back until its by-product leaves, or until a further step uses it up, which is assumed to take a second. Only the time that a site spends unreacted is counted, so a rate can exceed that step's. A layer's group that leaves as a molecule counts as lost only once it's in the gas. The rate includes the wait for a molecule, so it can't exceed the collisions, and methods that all reach that limit may still differ on the barrier. Tunnelling, other conformers and a weakly bound molecule's free gliding are left out, so the spread isn't the whole error. These are single steps on an ideal face, and not rates of growth.", "celsius": [150, 250, 350], "pressures_Pa": {"precursor": 10, "inhibitor": 100, "co-reactant": 100}}, "surfaces": {"oxidised Mo": {"is": "amorphous MoO₃ with 4.1 OH per nm² (a model of molybdenum's native oxide)", "note": "This is one patch of 1.5 nm² of one glass, whose sites differ from each other and from other patches'. It has a hollow about 5 Å deep. All of its Mo is Mo(VI), where a real native oxide has lower oxides and the metal beneath it, which can take or give electrons.", "slab's_band_edges_from_the_vacuum_eV": {"r²SCAN+rVV10": {"highest_filled": -8.36, "lowest_empty": -6.07}, "HSE06-D3(BJ)": {"highest_filled": -9.15, "lowest_empty": -5.84}}}, "SiO₂": {"is": "amorphous SiO₂ with 4.1 OH per nm²", "note": "This is one patch of 1.5 nm² of one glass, whose sites differ from each other and from other patches'. It has strained small rings, and hollows about 5 Å deep.", "its_form_here": "These are the values of another form of the surface, 0.02 eV below the prepared one in r²SCAN+rVV10, to which it relaxed once a molecule was taken off.", "slab's_band_edges_from_the_vacuum_eV": {"r²SCAN+rVV10": {"highest_filled": -7.92, "lowest_empty": -1.73}, "HSE06-D3(BJ)": {"highest_filled": -8.86, "lowest_empty": -1.55}}}}, "precursor_on_the_clean_surfaces": {"oxidised Mo": {"cell": "1.46 nm², 105 atoms before the gas, 1×1 k-points and 540 eV", "doubts": ["Some of these results are doubtful; see the notes after them."], "whole_molecule": {"held_by": "1 hydrogen bond between its O and the face's H", "shortest_distances_Å": {"its O to the face's H": 2.04}, "bader_charge_of_the_bound_molecule_e": 0.03, "binding_energy_eV": {"r²SCAN+rVV10": -0.77, "rev-vdW-DF2": -0.65, "optB88-vdW": -0.91, "HSE06-D3(BJ)": -0.72, "spread": "0.26 eV (34%)"}, "vibrations": "calculated", "desorption": {"log10_prefactor_per_second_at_250_C": 17.3}}, "fastest_reaction_by_r²SCAN+rVV10_at_250_C": {"equation": "O–H* + Ru(tmm)(CO)₃ → O–Ru(CO)₃(tmm·H)*", "doubts": ["Some of these results are doubtful; see the notes after them."], "sort": "addition of the face's O–H to its tmm ligand and its Ru", "lengths_at_its_top_Å": {"O–H, parting": 1.34, "H–C, forming": 1.38, "Ru–O, forming": 3.14}, "bader_charge_of_the_gas's_atoms_at_its_end_e": 0.81, "reaction_energy_eV": {"r²SCAN+rVV10": -1.53, "rev-vdW-DF2": -1.27, "optB88-vdW": -1.55, "HSE06-D3(BJ)": -1.53, "ωB97M-V": -1.63, "spread": "0.36 eV (24%)"}, "vibrations": "calculated", "log10_prefactor_per_second_at_250_C": 12.9, "notes_on_the_results": {"doubts": ["Its reaction energy is that of a lower form of the product, to which no way was calculated."]}}, "other_reactions": [{"equation": "Ru(tmm)(CO)₃ → C₇H₅O₃Ru* + H*, by C–H scission", "r²SCAN+rVV10": {"reaction_energy_eV": -1.22}, "notes_on_the_results": {"doubts": ["No path was found."]}}, {"equation": "Ru(tmm)(CO)₃ → Ru(tmm)(CO)₂* + CO", "doubts": ["Its top is the highest structure on the lowest way through all that DFT's search calculated, and may be no true saddle."]}], "notes_on_the_results": {"doubts": ["D3's coefficients for Mo switch near these structures, by a step of about 0.18 eV for each such atom, so HSE06-D3(BJ)'s values are less sure."]}}, "SiO₂": {"whole_molecule": {"held_by": "1 hydrogen bond between its O and the face's H", "shortest_distances_Å": {"its O to the face's H": 2.04}, "bader_charge_of_the_bound_molecule_e": 0.04, "binding_energy_eV": {"r²SCAN+rVV10": -0.86, "rev-vdW-DF2": -0.73, "optB88-vdW": -1.06, "HSE06-D3(BJ)": -0.93, "ωB97M-V": -0.89, "spread": "0.33 eV (38%)"}, "vibrations": "calculated", "desorption": {"log10_prefactor_per_second_at_250_C": 17.6}}, "fastest_reaction_by_r²SCAN+rVV10_at_250_C": {"equation": "O–H* + Ru(tmm)(CO)₃ → O–Ru(CO)₃(tmm·H)*", "doubts": ["Some of these results are doubtful; see the notes after them."], "sort": "addition of the face's O–H to its tmm ligand and its Ru", "lengths_at_its_top_Å": {"O–H, parting": 1.51, "H–C, forming": 1.3, "Ru–O, forming": 3.41}, "bader_charge_of_the_gas's_atoms_at_its_end_e": 0.73, "reaction_energy_eV": {"r²SCAN+rVV10": -1.23, "rev-vdW-DF2": -1.05, "optB88-vdW": -1.39, "HSE06-D3(BJ)": -1.19, "ωB97M-V": -1.33, "spread": "0.34 eV (28%)"}, "vibrations": "calculated", "log10_prefactor_per_second_at_250_C": 12.0, "notes_on_the_results": {"doubts": ["By r²SCAN+rVV10 at 250 °C its product mostly falls back, so its rate rests on the assumed further step, and would be higher if that is quicker.", "Its reaction energy is that of a lower form of the product, to which no way was calculated."]}}, "other_reactions": [{"equation": "Ru(tmm)(CO)₃ → Ru(tmm)(CO)₂* + CO", "doubts": ["Some of these results are doubtful; see the notes after them."], "r²SCAN+rVV10": {"reaction_energy_with_the_by_product_in_the_gas_eV": 0.93}, "notes_on_the_results": {"doubts": ["Its saddle is very loose, or another motion's."]}}]}}, "inhibitor_on_the_clean_surfaces": {"oxidised Mo": {"cell": "1.46 nm², 105 atoms before the gas, 1×1 k-points and 540 eV", "doubts": ["Some of these results are doubtful; see the notes after them."], "whole_molecule": {"held_by": "1 bond between its O and the face's Mo and 1 hydrogen bond between its H and the face's O", "shortest_distances_Å": {"its O to the face's Mo": 2.24, "its H to the face's O": 2.02}, "its_most_stretched_bond": "C–O, by 4%", "bader_charge_of_the_bound_molecule_e": 0.17, "binding_energy_eV": {"r²SCAN+rVV10": -1.12, "rev-vdW-DF2": -0.87, "optB88-vdW": -1.15, "HSE06-D3(BJ)": -0.68, "ωB97M-V": -1.01, "spread": "0.47 eV (42%)"}, "vibrations": "calculated", "desorption": {"log10_prefactor_per_second_at_250_C": 18.5}}, "fastest_reaction_by_r²SCAN+rVV10_at_250_C": {"equation": "OH* + Hacac → acac* + H₂O", "doubts": ["Its rate, and any one energy for its whole equation, let the by-product leave as the product takes its settled form, which has more bonds to the face. No barrier to that was searched for, so the rate is an upper limit."], "sort": "condensation of its O–H with the face's O–H group", "lengths_at_its_top_Å": {"O–H, parting": 1.19, "H–O, forming": 1.21, "Mo–O, forming": 1.93}, "vibrations": "calculated", "log10_prefactor_per_second_at_250_C": 12.9}, "other_reactions": [{"equation": "Hacac → acac* + H*, by O–H scission", "doubts": ["Some of these results are doubtful; see the notes after them."], "notes_on_the_results": {"doubts": ["At 250 °C its product mostly falls back.", "Its product is only a shoulder just past the saddle, and no settled form of it was found."]}}], "notes_on_the_results": {"doubts": ["D3's coefficients for Mo switch near these structures, by a step of about 0.17 eV for each such atom, so HSE06-D3(BJ)'s values are less sure.", "The relaxation of the bound molecule ran out of steps, with a largest force of 0.09 eV/Å."]}}, "SiO₂": {"whole_molecule": {"held_by": "1 hydrogen bond between its O and the face's H", "shortest_distances_Å": {"its O to the face's H": 1.67}, "bader_charge_of_the_bound_molecule_e": 0.05, "binding_energy_eV": {"r²SCAN+rVV10": -1.15, "rev-vdW-DF2": -1.07, "optB88-vdW": -1.32, "HSE06-D3(BJ)": -1.18, "ωB97M-V": -1.15, "spread": "0.25 eV (22%)"}, "vibrations": "calculated", "desorption": {"log10_prefactor_per_second_at_250_C": 18.1}}, "fastest_reaction_by_r²SCAN+rVV10_at_250_C": {"equation": "OH* + Hacac → acac* + H₂O", "doubts": ["Some of these results are doubtful; see the notes after them."], "sort": "condensation of its O–H with the face's O–H group", "lengths_at_its_top_Å": {"O–H, parting": 1.37, "Si–O, parting": 1.82, "H–O, forming": 1.07, "Si–O, forming": 1.77}, "desorption_barrier_of_the_by_product_eV": {"r²SCAN+rVV10": 0.53, "rev-vdW-DF2": 0.36, "optB88-vdW": 0.45, "HSE06-D3(BJ)": 0.33, "ωB97M-V": 0.49, "spread": "0.20 eV (38%)"}, "vibrations": "calculated", "log10_prefactor_per_second_at_250_C": 11.8, "notes_on_the_results": {"doubts": ["A stretch of its way has no located saddle, and a higher one may lie there."]}}, "other_reactions": [{"equation": "Hacac → acac* + H*, by O–H scission, opening one of the face's Si–O bonds", "notes_on_the_results": {"doubts": ["At 250 °C its product mostly falls back."]}}]}}, "inhibitor_layers": {"SiO₂": {"doubts": ["Some of these results are doubtful; see the notes after them."], "molecules_in_the_cell": 1, "molecules_per_nm2": 0.7, "height_Å": 4.3, "bonds_to_the_face": {"O–Si": {"for_each_molecule": 2.0, "mean_Å": 1.82}}, "hydrogen_bonds": {"the face's O–H to its O": {"for_each_molecule": 1.0, "mean_Å": 1.97}}, "share_of_the_face_hidden_from_above": 0.24, "widest_opening_from_above_Å": 8.0, "face's_protons_left_in_the_cell": {"O–H": 7}, "energy_of_adding_the_first_eV": {"r²SCAN+rVV10": -1.19, "rev-vdW-DF2": -1.0, "optB88-vdW": -1.19, "HSE06-D3(BJ)": -1.16, "ωB97M-V": -1.25, "spread": "0.25 eV (21%)"}, "notes_on_the_results": {"doubts": ["By r²SCAN+rVV10 this form wouldn't be taken up in 100 s at 100 Pa and then stay for a second, between 100 and 300 °C, so the layer may not form.", "The layer that we call full hides 24% of the face, not counting the face's own groups, and has an opening 8.0 Å wide. One more molecule can be added, and only our criterion on its energy stops the layer there."]}}}, "precursor_on_a_full_layer": {"SiO₂": "It wasn't calculated, since this layer isn't shown to stay at any of these temperatures, by any of the methods."}, "precursor_on_a_layer_with_one_molecule_missing": {"SiO₂": "It wasn't calculated, since this layer isn't shown to stay at any of these temperatures, by any of the methods."}, "comparison": {"about": "These are calculated steps on ideal slabs, and no forecast of whether or where a film grows, even where the methods agree. A rule that we built on such steps called 22 of 50 published cases of selective deposition rightly (44%), where always saying “no selectivity” gets 25. What follows comes from the same states as the rates above. The precursor's uptake is how often an empty site gains it for at least a second. Where the bound molecule stays that long, every collision is assumed to count, less any that a calculated saddle before that state turns back. Otherwise it's the collisions times the chance of its likeliest reaction that leaves its central atom there. It has a range where a product can fall back or carry that atom off, or where the whole molecule, if it ignored its neighbours, would fill most sites but leaves within a second, as the further step that uses that state up takes a second or no time. Where r²SCAN+rVV10 has a by-product leave within that second, its calculated exit is the further step, and gives no range. By our own criterion the inhibitor stays where a lone molecule takes the layer's form within 100 s at 100 Pa, and then can't return to the gas within a second. A form that loses an H to a metal, or an acidic one to a bare metallic nitride's N or a metal's adsorbed O (whose hop to the metal is assumed), stays instead unless it's over 0.2 eV uphill in free energy, with that H adsorbed or gone as H₂ at 0.1 Pa, and always where we lack the H's energy. The layer is then taken to be complete, unless heat removes one of its molecules, or takes one over the top of a scission on a metal (other than a β hydrogen's), within a second, which may only thin it, and the precursor then has no rate. Nor has it where a form that wouldn't last crosses such a top, or loses one of two fragments other than H, sooner than it returns to the gas. Otherwise, where no form stays the surface is taken to be clean, though a few molecules may still break there, and where only another form does, whose layer wasn't calculated, the precursor has no rate. A layer is full by our own cut-off on what a further molecule gains, and a missing molecule's site is as it was before the inhibitor came. Further bonds, cross-links and reactions of a molecule's leftover ligands are left out, and only a few sorts of loss were searched. A form that has given off a by-product is assumed not to return, though on a hydroxylated oxide it might, by taking a neighbouring OH's proton.", "the_inhibitor's_fate": {"oxidised Mo": {"note": "These leave out its decomposition, which has no calculated rate.", "r²SCAN+rVV10": ["stays but may not fill its layer", "stays but may not fill its layer", "stays but may not fill its layer"], "rev-vdW-DF2": ["stays but may not fill its layer", "stays but may not fill its layer", "stays but may not fill its layer"], "optB88-vdW": ["stays", "stays", "stays"], "HSE06-D3(BJ)": ["stays but may not fill its layer", "stays but may not fill its layer", "stays but may not fill its layer"]}, "SiO₂": {"r²SCAN+rVV10": ["reacts too slowly to stay", "doesn't stay", "doesn't stay"], "rev-vdW-DF2": ["reacts too slowly to stay", "doesn't stay", "doesn't stay"], "optB88-vdW": ["reacts too slowly to stay", "doesn't stay", "doesn't stay"], "HSE06-D3(BJ)": ["reacts too slowly to stay", "doesn't stay", "doesn't stay"], "ωB97M-V": ["reacts too slowly to stay", "reacts too slowly to stay", "doesn't stay"]}}, "log10_of_the_precursor's_uptake_on_oxidised Mo_over_that_on_SiO₂": {"without the inhibitor": {"r²SCAN+rVV10": [2.4, 2.9, "0.5 to 4.7"], "rev-vdW-DF2": [1.7, "0.9 to 2.7", "-1.0 to 5.1"], "optB88-vdW": [-0.1, "0.0 to 1.7", "-1.5 to 3.8"], "HSE06-D3(BJ)": [2.7, "2.1 to 3.6", "0.1 to 5.5"], "spread": [2.8, 2.9, 2.0]}}, "at_250_C": {"the inhibitor": "By r²SCAN+rVV10, on oxidised Mo the inhibitor stays but may not fill its layer, and on SiO₂ it doesn't stay. On oxidised Mo the inhibitor has turned some of the face's metal into whole molecules that might leave, so it may etch the face rather than stay. On oxidised Mo the full layer's free energy is about 0.4 eV a cell above that of 4 of its 6 molecules, with its by-product at 0.1 Pa, so it may not fill. On oxidised Mo no rate is given for the layer's loss by heat. On SiO₂ the inhibitor would react in about 10^3.6 s, so a longer dose or a slightly lower barrier would leave some of it.", "without the inhibitor": "By r²SCAN+rVV10, on oxidised Mo the precursor is taken up by reacting (O–H* + Ru(tmm)(CO)₃ → O–Ru(CO)₃(tmm·H)*), at about 10^-1 s⁻¹. On oxidised Mo a reaction whose path wasn't found could be faster. On SiO₂ the precursor is taken up by reacting (O–H* + Ru(tmm)(CO)₃ → O–Ru(CO)₃(tmm·H)*), at about 10^-4 s⁻¹. Its calculated uptake is at least tenfold faster on oxidised Mo by r²SCAN+rVV10 and HSE06-D3(BJ), but left undecided between the two by rev-vdW-DF2 and optB88-vdW."}}, "run_times": {"about": "Measured hours of all the calculations that this pair draws on, most of which other records share. A card is a GPU.", "programs": ["dft", "dft", "PET-MAD-S 1.6.0", "simple-dftd3 1.7"], "r²SCAN+rVV10": {"core_hours": 1522.91}, "rev-vdW-DF2": {"core_hours": 40.76}, "optB88-vdW": {"core_hours": 53.6}, "HSE06-D3(BJ)": {"core_hours": 328.05, "card_hours": 0.27}, "ωB97M-V": {"core_hours": 151.56, "card_hours": 0.5}, "searches, and other runs": {"core_hours": 666.61, "card_hours": 0.45}}}